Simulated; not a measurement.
{"series": "Knocking H, kicked with any ligands of its own, off Si₀.₅Ge₀.₅(100)-(2×1), with one H on each dimer atom, along the normal, after a modification (3 in the cell, or 2.4 per nm²)", "what_changes": "the modifier, and with it the site", "about": "These values are gathered from the members' own records, and the series may have further members that aren't given here. A pair of members is compared in the methods that have both. The methods disagree on it if two put it in opposite orders, each by more than any stated margin, and it's otherwise too close to tell if one is within that margin. Signs are counted likewise. A percentage is null where the mean size is within the margin. Agreement between methods doesn't show that they're right.", "quantities": [{"quantity": "the least kick that takes it off, in eV", "methods_and_checks": ["Molecular dynamics in r²SCAN in VASP, on few k-points, with each threshold found to within 3%. Where surfaces are compared, each has one site, chosen for its few bonds to the host, and beside a foreign atom if any is. It needn't be the easiest site. A group's atoms all get the same velocity, and the threshold for a recoil of just one of them could be quite different. A sample was searched again in other functionals. Three thresholds in r²SCAN were checked against electron-beam damage. A threshold's largest part is the energy to free an atom, which was checked by 24 elements' cohesive energies, without zero-point or spin–orbit terms. In r²SCAN those are a mean of 0.36 eV (6%) off, and the differences between elements 0.51 eV (25%), of which 94% have the right sign. The three thresholds meet the marks that were set beforehand, and those differences miss theirs, of 20%. Neither check has a surface of this sort, so it's unchecked."], "members": [{"member": "added HCl: H from atom 64, with 1 bond to Ge", "r²SCAN": 3.24}, {"member": "added HF: H from atom 79, with 1 bond to Ge", "r²SCAN": 3.26}]}, {"quantity": "the frozen removal energy, in eV", "methods_and_checks": ["In VASP, on few k-points. The energy to take the kicked atoms far away with every atom frozen, theirs and the slab's, as single points on the r²SCAN structure. The slab and the free atoms are each neutral, and each the lowest that a few starting spins led to. The other methods start from r²SCAN's electronic states, and only rVV10 has long-range dispersion. Nothing relaxes, so it's more than a desorption energy. It can't be measured."], "members": [{"member": "added HCl: H from atom 64, with 1 bond to Ge", "r²SCAN": 3.17, "r²SCAN+rVV10": 3.19, "PBEsol": 3.17, "RPBE": 2.95, "HSE06": 3.15}, {"member": "added HF: H from atom 79, with 1 bond to Ge", "r²SCAN": 3.19, "r²SCAN+rVV10": 3.2, "PBEsol": 3.19, "RPBE": 2.97, "HSE06": 3.17}], "agreement": {"margin": 0.1, "all methods": {"on_each_member's_sign": {"agree": 2, "disagree": 0}, "on_each_pair's_order": {"agree": 0, "disagree": 0, "too_close_to_tell": 1}}, "r²SCAN+rVV10 against r²SCAN": {"on_each_member's_sign": {"agree": 2, "disagree": 0}, "on_each_pair's_order": {"agree": 0, "disagree": 0, "too_close_to_tell": 1}, "mean_difference": 0.015, "mean_absolute_difference_as_percent_of_the_mean_size": 0.5, "mean_absolute_difference_in_changes_between_members_as_percent_of_their_mean_size": null}, "PBEsol against r²SCAN": {"on_each_member's_sign": {"agree": 2, "disagree": 0}, "on_each_pair's_order": {"agree": 0, "disagree": 0, "too_close_to_tell": 1}, "mean_difference": 0.0, "mean_absolute_difference_as_percent_of_the_mean_size": 0.0, "mean_absolute_difference_in_changes_between_members_as_percent_of_their_mean_size": null}, "RPBE against r²SCAN": {"on_each_member's_sign": {"agree": 2, "disagree": 0}, "on_each_pair's_order": {"agree": 0, "disagree": 0, "too_close_to_tell": 1}, "mean_difference": -0.22, "mean_absolute_difference_as_percent_of_the_mean_size": 6.9, "mean_absolute_difference_in_changes_between_members_as_percent_of_their_mean_size": null}, "HSE06 against r²SCAN": {"on_each_member's_sign": {"agree": 2, "disagree": 0}, "on_each_pair's_order": {"agree": 0, "disagree": 0, "too_close_to_tell": 1}, "mean_difference": -0.02, "mean_absolute_difference_as_percent_of_the_mean_size": 0.6, "mean_absolute_difference_in_changes_between_members_as_percent_of_their_mean_size": null}}}]}